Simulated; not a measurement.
{"formula": "Mg2Pt6B", "space_group": "P4/mmm", "property": "Bader charges", "method": {"name": "r²SCAN, with Bader's analysis of the density", "program": "our DFT code", "known_error": "In our tests on over 100 crystals, our DFT code's and VASP's mean charges of an element differed by 0.01 e in the median, and by about 0.3 e at most, in perchlorates, where our DFT code's match a calculation with all the electrons."}, "notes": ["Sites are numbered by element in the order of the structure's list, and are given only where an element's atoms differ by 0.05 e or more.", "A Bader charge is not an oxidation state: in a salt it's usually smaller, and in an alloy it also counts how the atoms share the space.", "Our own script averages the atoms' charges, and gives any maximum of the density on a bond between two like atoms of a non-metal or metalloid to those atoms.", "Electrons between the atoms, as in an electride, count as an atom's unless the density has a maximum there.", "The values leave out spin–orbit coupling."], "structure": {"cell": {"a": 4.142, "c": 7.767}, "sites": [["Mg", "2g", 0, 0, 0.2608], ["Pt", "2e", 0, 0.5, 0.5], ["Pt", "2f", 0, 0.5, 0], ["Pt", "2h", 0.5, 0.5, 0.2653], ["B", "1c", 0.5, 0.5, 0]], "relaxed_in": "r²SCAN", "starting_structure": "a calculated one, made by putting other elements into a structure from the Materials Project or the Crystallography Open Database and relaxing it with the learned potential PET-OMat"}, "values": {"mean_charges_e": {"Mg": 1.67, "Pt": -0.62, "B": 0.41}, "charges_of_unlike_sites_e": {"Pt1": -0.65, "Pt2": -0.66, "Pt3": -0.56}, "mean_basin_volumes_Å3": {"Mg": 5.3, "Pt": 19.6, "B": 4.9}}, "ground_state": {"method": "r²SCAN", "program": "our DFT code", "energy_above_hull_meV_per_atom": 89, "magnetic_order": "none"}, "notes_on_the_results": {"notes": ["The remaining notes are on the crystal's structure and ground state.", "The crystal lies 89 meV per atom above another structure of this formula, one from Alexandria in space group Fm-3m."]}, "run_times": {"this_property": ["Our DFT code, r²SCAN single point with Bader charges (9 atoms, 648 k-points): 42 s on 4 vCPUs (AMD EPYC)."]}}